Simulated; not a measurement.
{"formula": "Na2Pr4O2Cl9", "space_group": "P2_1/m", "property": "magnetic ground state among collinear orders", "method": {"name": "r²SCAN", "program": "our DFT code", "known_error": "On insulators without a U in our tests, it told rightly whether a magnet has a net moment or is an antiferromagnet in 124 of 135, missed measured ordered moments by 0.4 μB on average, and gave an order to 9 of 22 that really have none. Its competing phases and elements may have used any of our builds. Put on one zero, their energies agreed within 0.13 meV per atom in nine of ten, but about one magnetic run in fifty ended in another state."}, "notes": ["The moments are spins alone, and a site's is that within a sphere whose radius is about 0.4 of its atom's shortest bond.", "A label such as Pr1 counts that element's sites, in the structure's order.", "Pr is calculated as trivalent, with its 4f electrons held in the core, so their moment and levels are left out. Its PAW file is pslibrary's, regenerated with an added f projector that was set by agreement with VASP.", "Pr's filled 4f level can really lie above the anions' bands, and narrow the gap greatly."], "caution": "Some of these results are doubtful; see the notes after them.", "structure": {"cell": {"a": 8.238, "b": 11.588, "c": 9.291, "beta": 106.98}, "sites": [["Na", "4f", 0.2265, 0.0169, 0.4319], ["Pr", "2e", 0.3668, 0.25, 0.7801], ["Pr", "2e", 0.3883, 0.25, 0.1646], ["Pr", "4f", 0.278, 0.5473, 0.9543], ["O", "4f", 0.4467, 0.1191, 0.9856], ["Cl", "2e", 0.3188, 0.25, 0.4581], ["Cl", "2e", 0.7376, 0.25, 0.8574], ["Cl", "2e", 0.7615, 0.25, 0.2472], ["Cl", "4f", 0.0966, 0.0799, 0.684], ["Cl", "4f", 0.1027, 0.0961, 0.121], ["Cl", "4f", 0.5008, 0.5035, 0.7009]], "relaxed_in": "r²SCAN", "starting_structure": "a measured one from the Crystallography Open Database"}, "values": {"magnetic_order_without_4f_moments": "ferromagnetic", "kind_of_order_is_decided_in_this_method": false, "net_moment_without_4f_moments_μB_per_formula_unit": 1.0, "magnetisation_without_4f_moments_T": 0.027, "site_moments_without_4f_moments_μB": {"Pr1": 0.09, "Pr2": 0.11}, "list_of_orders": [{"order": "parallel spins", "energy_meV_per_magnetic_atom": 0}, {"order": "no moments", "energy_meV_per_magnetic_atom": 147}]}, "ground_state": {"method": "r²SCAN", "program": "our DFT code", "energy_above_hull_meV_per_atom": 34}, "notes_on_the_results": {"notes": ["By their coarse meshes of k-points, the list's energies can be several meV off.", "Its only moments lie outside the 4f shells of Pr. The real crystal's order would be set by the 4f moments, which are left out.", "The magnetic order is undecided, since a rougher run with opposed spins, which are slight within the atomic spheres, ended near or below parallel spins and wasn't followed up. The values are for the lowest of the other states. The pairs that Cl bridges at over 140° are Pr–Cl–Pr at 5.77 Å (162°) and 6.11 Å (143°).", "No state is clearly lower than this one, of those found from 11 collinear starts. The list's distances and energies, per magnetic atom, are from rougher runs with fewer k-points, on the structure relaxed from parallel spins. With the two compared states relaxed and with the full k-points, the best other state lies 139 meV per magnetic atom higher. Most of the moment lies outside the spheres of the atoms that count as magnetic, so these energies aren't couplings between those atoms' spins. In the list, the state at +147 is a metal. One rougher run, whose opposed spins are slight within the atomic spheres, ended 0.1 meV per magnetic atom above parallel spins, and isn't counted among the other states. So parallel spins may lead by less or not at all. The atoms that count as magnetic here are half of the Pr.", "Where a spin is spread over several atoms, as here, the gap in r²SCAN was typically about half of HSE06's in our tests."]}}